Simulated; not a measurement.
{"series": "Ions by the loss of O from Si(O)HX, in the gas", "what_changes": "the ligand X", "about": "These values are gathered from the members' own records, and the series may have further members that aren't given here. A pair of members is compared in the methods that have both. The methods disagree on it if two put it in opposite orders, each by more than any stated margin, and it's otherwise too close to tell if one is within that margin. Signs are counted likewise. A percentage is null where the mean size is within the margin. Agreement between methods doesn't show that they're right.", "quantities": [{"quantity": "the threshold at 0 K of dissociative attachment, with the electron on what is lost, in eV", "methods_and_checks": ["A threshold is the least energy that an electron has to bring for the parts at rest, with no barrier or resonance calculated, and a negative one means that the step gives out energy. Single points in PySCF, in a triple-zeta basis with diffuse functions (quadruple zeta for CCSD(T)), on ωB97X-D3(BJ) structures, with a shared spin–orbit shift and, unless the value is vertical, zero-point energy. A member may never have been made. Each ion has the lowest form that any start reached. Other isomers weren't searched for, and may lie lower. Thresholds of attachment aren't checked against measurements."], "members": [{"member": "e⁻ + Si(O)HMe → SiHMe + O⁻ (X = Me)", "ωB97M-V": 4.93, "PBE0-D3(BJ)": 4.99, "r²SCAN-D4": 5.14, "B2GP-PLYP-D3(BJ)": 5.12, "CCSD(T)": 5.04}, {"member": "e⁻ + Si(O)HBr → SiHBr + O⁻ (X = Br)", "ωB97M-V": 4.44, "PBE0-D3(BJ)": 4.51, "r²SCAN-D4": 4.68, "B2GP-PLYP-D3(BJ)": 4.65, "CCSD(T)": 4.59}, {"member": "e⁻ + Si(O)H(OH) → SiH(OH) + O⁻ (X = OH, hydroxo)", "ωB97M-V": 4.74, "PBE0-D3(BJ)": 4.81, "r²SCAN-D4": 4.97, "B2GP-PLYP-D3(BJ)": 4.94, "CCSD(T)": 4.88}], "agreement": {"margin": 0.05, "all methods": {"on_each_member's_sign": {"agree": 3, "disagree": 0}, "on_each_pair's_order": {"agree": 3, "disagree": 0}}, "PBE0-D3(BJ) against ωB97M-V": {"on_each_member's_sign": {"agree": 3, "disagree": 0}, "on_each_pair's_order": {"agree": 3, "disagree": 0}, "mean_difference": 0.0667, "mean_absolute_difference_as_percent_of_the_mean_size": 1.4, "mean_absolute_difference_in_changes_between_members_as_percent_of_their_mean_size": 2.0}, "r²SCAN-D4 against ωB97M-V": {"on_each_member's_sign": {"agree": 3, "disagree": 0}, "on_each_pair's_order": {"agree": 3, "disagree": 0}, "mean_difference": 0.227, "mean_absolute_difference_as_percent_of_the_mean_size": 4.8, "mean_absolute_difference_in_changes_between_members_as_percent_of_their_mean_size": 6.1}, "B2GP-PLYP-D3(BJ) against ωB97M-V": {"on_each_member's_sign": {"agree": 3, "disagree": 0}, "on_each_pair's_order": {"agree": 3, "disagree": 0}, "mean_difference": 0.2, "mean_absolute_difference_as_percent_of_the_mean_size": 4.3, "mean_absolute_difference_in_changes_between_members_as_percent_of_their_mean_size": 4.1}, "CCSD(T) against ωB97M-V": {"on_each_member's_sign": {"agree": 3, "disagree": 0}, "on_each_pair's_order": {"agree": 3, "disagree": 0}, "mean_difference": 0.133, "mean_absolute_difference_as_percent_of_the_mean_size": 2.8, "mean_absolute_difference_in_changes_between_members_as_percent_of_their_mean_size": 8.2}}}, {"quantity": "the threshold at 0 K of dissociative ionisation, in eV", "methods_and_checks": ["A threshold is the least energy that an electron has to bring for the parts at rest, with no barrier or resonance calculated, and a negative one means that the step gives out energy. Single points in PySCF, in a triple-zeta basis with diffuse functions (quadruple zeta for CCSD(T)), on ωB97X-D3(BJ) structures, with a shared spin–orbit shift and, unless the value is vertical, zero-point energy. A member may never have been made. Each ion has the lowest form that any start reached. Other isomers weren't searched for, and may lie lower. The check that follows covers only the members that are marked as within it. On 16 measured thresholds of dissociative ionisation (of halomethanes, three hydrides and three carbonyls), ωB97M-V is off by a mean of 0.25 eV (2.1%), which passes the limit of 3% that was set beforehand, as do its trends."], "members": [{"member": "e⁻ + Si(O)HMe → SiHMe⁺ + O + 2 e⁻ (X = Me)", "ωB97M-V": 14.7, "PBE0-D3(BJ)": 14.51, "r²SCAN-D4": 14.71, "B2GP-PLYP-D3(BJ)": 14.68, "CCSD(T)": 14.82}, {"member": "e⁻ + Si(O)HBr → SiHBr⁺ + O + 2 e⁻ (X = Br)", "ωB97M-V": 14.92, "PBE0-D3(BJ)": 14.74, "r²SCAN-D4": 14.93, "B2GP-PLYP-D3(BJ)": 14.9, "CCSD(T)": 15.02}, {"member": "e⁻ + Si(O)H(OH) → SiH(OH)⁺ + O + 2 e⁻ (X = OH, hydroxo)", "ωB97M-V": 14.92, "PBE0-D3(BJ)": 14.76, "r²SCAN-D4": 14.93, "B2GP-PLYP-D3(BJ)": 14.9, "CCSD(T)": 15.04}], "agreement": {"margin": 0.05, "all methods": {"on_each_member's_sign": {"agree": 3, "disagree": 0}, "on_each_pair's_order": {"agree": 2, "disagree": 0, "too_close_to_tell": 1}}, "PBE0-D3(BJ) against ωB97M-V": {"on_each_member's_sign": {"agree": 3, "disagree": 0}, "on_each_pair's_order": {"agree": 2, "disagree": 0, "too_close_to_tell": 1}, "mean_difference": -0.177, "mean_absolute_difference_as_percent_of_the_mean_size": 1.2, "mean_absolute_difference_in_changes_between_members_as_percent_of_their_mean_size": 13.6}, "r²SCAN-D4 against ωB97M-V": {"on_each_member's_sign": {"agree": 3, "disagree": 0}, "on_each_pair's_order": {"agree": 2, "disagree": 0, "too_close_to_tell": 1}, "mean_difference": 0.01, "mean_absolute_difference_as_percent_of_the_mean_size": 0.1, "mean_absolute_difference_in_changes_between_members_as_percent_of_their_mean_size": 0.0}, "B2GP-PLYP-D3(BJ) against ωB97M-V": {"on_each_member's_sign": {"agree": 3, "disagree": 0}, "on_each_pair's_order": {"agree": 2, "disagree": 0, "too_close_to_tell": 1}, "mean_difference": -0.02, "mean_absolute_difference_as_percent_of_the_mean_size": 0.1, "mean_absolute_difference_in_changes_between_members_as_percent_of_their_mean_size": 0.0}, "CCSD(T) against ωB97M-V": {"on_each_member's_sign": {"agree": 3, "disagree": 0}, "on_each_pair's_order": {"agree": 2, "disagree": 0, "too_close_to_tell": 1}, "mean_difference": 0.113, "mean_absolute_difference_as_percent_of_the_mean_size": 0.8, "mean_absolute_difference_in_changes_between_members_as_percent_of_their_mean_size": 9.1}}}, {"quantity": "the threshold at 0 K of dissociative attachment, with the electron on what remains, in eV", "methods_and_checks": ["A threshold is the least energy that an electron has to bring for the parts at rest, with no barrier or resonance calculated, and a negative one means that the step gives out energy. Single points in PySCF, in a triple-zeta basis with diffuse functions (quadruple zeta for CCSD(T)), on ωB97X-D3(BJ) structures, with a shared spin–orbit shift and, unless the value is vertical, zero-point energy. A member may never have been made. Each ion has the lowest form that any start reached. Other isomers weren't searched for, and may lie lower. Thresholds of attachment aren't checked against measurements."], "members": [{"member": "e⁻ + Si(O)HMe → SiHMe⁻ + O (X = Me)", "ωB97M-V": 5.8, "PBE0-D3(BJ)": 5.51, "r²SCAN-D4": 5.67, "B2GP-PLYP-D3(BJ)": 5.83, "CCSD(T)": 5.73}, {"member": "e⁻ + Si(O)HBr → SiHBr⁻ + O (X = Br)", "ωB97M-V": 4.72, "PBE0-D3(BJ)": 4.46, "r²SCAN-D4": 4.67, "B2GP-PLYP-D3(BJ)": 4.76, "CCSD(T)": 4.69}, {"member": "e⁻ + Si(O)H(OH) → SiH(OH)⁻ + O (X = OH, hydroxo)", "ωB97M-V": 5.99, "PBE0-D3(BJ)": 5.71, "r²SCAN-D4": 5.9, "B2GP-PLYP-D3(BJ)": 6.04, "CCSD(T)": 5.96}], "agreement": {"margin": 0.05, "all methods": {"on_each_member's_sign": {"agree": 3, "disagree": 0}, "on_each_pair's_order": {"agree": 3, "disagree": 0}}, "PBE0-D3(BJ) against ωB97M-V": {"on_each_member's_sign": {"agree": 3, "disagree": 0}, "on_each_pair's_order": {"agree": 3, "disagree": 0}, "mean_difference": -0.277, "mean_absolute_difference_as_percent_of_the_mean_size": 5.0, "mean_absolute_difference_in_changes_between_members_as_percent_of_their_mean_size": 2.4}, "r²SCAN-D4 against ωB97M-V": {"on_each_member's_sign": {"agree": 3, "disagree": 0}, "on_each_pair's_order": {"agree": 3, "disagree": 0}, "mean_difference": -0.09, "mean_absolute_difference_as_percent_of_the_mean_size": 1.6, "mean_absolute_difference_in_changes_between_members_as_percent_of_their_mean_size": 6.3}, "B2GP-PLYP-D3(BJ) against ωB97M-V": {"on_each_member's_sign": {"agree": 3, "disagree": 0}, "on_each_pair's_order": {"agree": 3, "disagree": 0}, "mean_difference": 0.04, "mean_absolute_difference_as_percent_of_the_mean_size": 0.7, "mean_absolute_difference_in_changes_between_members_as_percent_of_their_mean_size": 1.6}, "CCSD(T) against ωB97M-V": {"on_each_member's_sign": {"agree": 3, "disagree": 0}, "on_each_pair's_order": {"agree": 3, "disagree": 0}, "mean_difference": -0.0433, "mean_absolute_difference_as_percent_of_the_mean_size": 0.8, "mean_absolute_difference_in_changes_between_members_as_percent_of_their_mean_size": 3.1}}}]}